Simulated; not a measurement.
{"formula": "Ba(N3)2", "space_group": "P2_1/m", "property": "relaxed structure and formation energy", "method": {"name": "r²SCAN", "program": "dft", "known_error": "On compounds other than oxides and halides in our tests, it missed measured formation enthalpies by 0.06 eV per atom and volumes by 1.6% on average. Its competing phases and elements may have used one too. Put on one zero, their energies agreed within 0.13 meV per atom in nine of ten, but about one magnetic run in fifty ended in another state."}, "notes": ["A learned potential took the relaxation's first steps, and DFT finished it. No distortion of lower symmetry was looked for, except any that an order of spins or orbitals brings, so the crystal may be unstable against one.", "The hull is built from a list of measured and predicted phases of these elements, in the same method. Most of those were relaxed by a learned potential and then loosely by DFT, which in a few left the potential's cell as it was.", "A label such as N1 counts that element's sites, in the structure's order.", "The formation energy is relative to bcc Ba and N₂ molecules.", "r²SCAN makes azides too stable beside N₂. In our tests without dispersion, 11 metal azides all came out below their measured formation enthalpies (Gray and Waddington, 1956, Proc. R. Soc. Lond. A 235, 106), by 0.5 to 1.1 eV for each N₃ group. So an azide can seem stable though the real one would release energy by giving off N₂.", "The gap in r²SCAN is typically 20 to 30% too narrow, by our tests."], "values": {"formation_energy_eV_per_atom": -0.235, "energy_above_hull_meV_per_atom": 65, "cohesive_energy_eV_per_atom": 4.63, "band_gap_eV": 4.26, "gap_is_direct": true, "least_direct_gap_eV": 4.26, "density_g_per_cm3": 3.23, "volume_Å3_per_atom": 16.25, "magnetic_order": "none", "dimensions_of_bonding": 3, "is_polar": false, "nearest_neighbours_Å": {"N–N": 1.16, "Ba–N": 2.89}, "neighbours": {"Ba": "9 N at 2.89 to 3.00 Å [1 more N at 3.43 Å]", "N1": "1 N at 1.18 Å and 3 Ba (2 at 2.90 and 1 at 3.00 Å)", "N2 and N5": "2 N at 1.16 to 1.18 Å (179 to 180° apart)", "N3, N4 and N6": "1 N at 1.16 to 1.18 Å and 2 Ba at 2.89 to 2.96 Å"}, "lowest_mixture_of_other_formulas": [{"formula": "N2", "space_group": "Pa-3", "share_of_atoms": 0.571, "formation_energy_eV_per_atom": -0.016, "structure_is_from": "the Materials Project"}, {"formula": "BaN2", "space_group": "C2/c", "share_of_atoms": 0.429, "formation_energy_eV_per_atom": -0.68, "structure_is_from": "the Materials Project"}], "energy_above_that_mixture_meV_per_atom": 65}, "measured": ["Measured at an unlisted temperature: a = 5.448 Å, b = 4.399 Å, c = 9.613 Å and β = 99.64° (Reckeweg and Simon, Zeitschrift für Naturforschung B 58, 1097, 2003; COD 7222769). The relaxed volume is 0.1% larger. In the measured cell, the relaxed fractional coordinates put every atom within 0.02 Å of its measured place.", "Measured: density 3.22 g/cm³.", "Measured: formation enthalpy -22 kJ/mol, or -0.0326 eV/atom.", "Measured: formation enthalpy -22.3 kJ/mol (monoclinic, 298 K)."], "structure": {"cell": {"a": 5.451, "b": 4.389, "c": 9.632, "beta": 99.26}, "sites": [["Ba", "2e", 0.1723, 0.25, 0.2174], ["N", "2e", 0.1384, 0.25, 0.9033], ["N", "2e", 0.3506, 0.25, 0.8923], ["N", "2e", 0.5613, 0.25, 0.8838], ["N", "2e", 0.709, 0.25, 0.3342], ["N", "2e", 0.7423, 0.25, 0.4576], ["N", "2e", 0.7752, 0.25, 0.5813]], "relaxed_in": "r²SCAN", "before_relaxation": {"source": "a measured one from the Crystallography Open Database", "space_group": "P2_1/m", "cell": {"a": 5.448, "b": 4.399, "c": 9.613, "beta": 99.64}, "sites": [["Ba", "2e", 0.1712, 0.25, 0.2179], ["N", "2e", 0.1389, 0.25, 0.9044], ["N", "2e", 0.3509, 0.25, 0.8921], ["N", "2e", 0.562, 0.25, 0.8822], ["N", "2e", 0.7114, 0.25, 0.3358], ["N", "2e", 0.7412, 0.25, 0.4589], ["N", "2e", 0.7743, 0.25, 0.5831]]}}, "notes_on_the_results": {"notes": ["Through its 9 N, Ba shares faces with 2 Ba, edges with 2 Ba, and corners with 2 Ba.", "Another structure of this formula, one built by analogy with a form of SrN₆, in space group Fddd, lies 4 meV per atom above the crystal, which counts as a tie, and its volume is about 6% larger.", "The relaxed crystal is itself among the listed phases, one from the Materials Project, and the Materials Project or the COD lists a sample in its space group.", "No moments survive from a start with parallel spins.", "The band gap is direct, at Γ."]}, "run_times": {"relaxation_and_ground_state": ["r²SCAN single point, 2 runs (14 atoms): 7 s (48 k-points, spin-polarised) and 16 s (180 k-points) on 4 vCPUs.", "r²SCAN relaxation (14 atoms, 48 k-points, 6 steps): 19 s on 4 vCPUs (Intel Xeon Platinum 8488C).", "r²SCAN single point with band energies (14 atoms, 48 k-points, bands at 112 k-points): 7 s on 16 vCPUs (AMD EPYC).", "r²SCAN single point with band energies (14 atoms, 48 k-points, bands at 5 k-points): 9 s on 4 vCPUs (AMD EPYC).", "Together these used 5.3 vCPU-minutes."]}}